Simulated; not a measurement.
{"film": "amorphous Ga–Zn oxide (Ga:Zn = 5:1)", "defect": "one added H", "method": "Plane-wave PAW DFT in VASP 6.6.1, with the potentials In_d, Ga_d_GW, Zn, O and H, at 450 eV, in a periodic amorphous cell of about 72 metal atoms, made self-consistent at the one k-point (¼, ¼, ¼). Each run begins with a rough one in PBEsol, which in a charged cell gives a BRMIX warning, as it starts from neutral atoms. Every run is a single point at a structure that r²SCAN relaxed in our DFT code, in a cell that a learned potential had quenched. A defect's structure is a minimum from a search about one site. It needn't be the lowest there, nor its charge the stable one. The cell has one defect for about 100 O, and a uniform background cancels any charge. Its O are matched to the perfect film's by the least movement, which also names any vacant site, and a distance from the defect is from the nearest of that site and its H. r²SCAN and LAK are meta-GGAs, and HSE06 is a screened hybrid. A quadrupole coupling, as NMR sees it, is C_Q = eQV_zz/h, where V_zz is the largest principal value in size of the electric field gradient at the nucleus, with the atoms at rest and no spin. η is that tensor's asymmetry, from 0 to 1, and near 1 the sign of C_Q means little. Q is 2.85783 for ²H, −25.58 for ¹⁷O, 772 for ¹¹⁵In, 107 for ⁷¹Ga and 122 for ⁶⁷Zn, in mb (Pyykkö, Mol. Phys. 116, 1328, 2018), the last good to 8%. The cores are frozen, so their polarisation is left out. The atoms described are any H, any hydroxyl's O, the nearest metal to any H on metal and, where electrons are trapped, the nearby metal or pair of metals whose spheres gain most s electrons in r²SCAN. Beside an H, those must also match the metals that hold the electrons in our DFT code. If that leaves no O or no metal, the most changed one is added, which is that within 4 Å whose 1s level the defect moves most, up or down. In, Ga and Zn count as bonded to O within 2.65, 2.35 and 2.5 Å, and to H within 2.45, 2.2 and 2.25, and H to O within 1.3.", "film's_making": "The film is modelled by 8 cubic, periodic and stoichiometric cells of 174 atoms, with no surface and no hydrogen of their own. A learned potential cooled each from a melt, at 10 K/ps from 1,900 to 700 K, at no pressure. r²SCAN relaxed the cells to zero pressure, though a cube keeps a shear stress of about 1 GPa, and aged them: it put a vacancy (neutral, and +2) or a proton at each O, or a hydride beside each metal atom, relaxed, undid that and relaxed again, and kept any form that was over 0.04 eV lower with no O–O or metal–metal bond. A wider search can still find lower ones. A sputtered or ALD film isn't made so, and its structure may differ.", "known_errors": "Against PySCF's r²SCAN with all electrons in 11 small molecules, the gradients at In, Ga and Zn were on average 10 to 12% too small with the usual potentials, and 2 to 4% with semicore ones, which free the next s and p shells. With either they were about 4% too small at O, and 3% too large at H. In four cells of amorphous InGaZnO₄, semicore potentials raised In's by 10%, Ga's by 9% and Zn's by 4%. No value here is corrected for that. In five defects' cells with the usual potentials, a cutoff of 600 eV or four k-points moved an element's in r²SCAN by under 1% on average. No larger cell was tried, and no second code has repeated a film.", "lab_check": "Against seven measured couplings of Zn, Ga and O in crystalline oxides and hydroxides, r²SCAN's median miss was 20%, which misses our bar of 15%, LAK's 20% and HSE06's 18%. r²SCAN's were 20 to 26% too small at three Ga, 43% at the one Zn, and up to 17% too large at three O. With semicore potentials, which we tried afterwards, its median miss was 18%. We found none at In or H, or in a film.", "series": "Quadrupole couplings: added H atoms in amorphous Ga–Zn oxide (Ga:Zn = 5:1)", "cell": {"name": "cell 3, site 92", "atoms_with_no_defect": "Ga60 Zn12 O102", "side_Å": 12.83, "film's_density_g/cm³": 5.2}, "charge": "+1", "hydrogen_is": "a hydroxyl", "atoms_within_4_Å_of_the_defect_or_described_below,_by_their_numbers_in_this_cell,_xyz_in_Å": "H 174: 0.00 0.00 0.00; O 90: 0.30 0.27 0.88; Ga 31: 2.12 0.14 1.37; Ga 51: -0.85 0.23 2.45; O 160: 1.35 -0.50 -2.26; O 88: -0.24 1.94 -2.10; O 98: -1.11 2.81 0.44; Ga 11: 1.47 1.29 -2.36; O 92: -0.22 -2.63 -1.62; O 136: -2.92 -1.36 -0.42; O 119: 1.93 2.49 -0.98; Ga 6: 0.20 3.33 -0.81; O 130: -1.66 -0.25 -3.02; O 125: 2.99 -1.43 1.10; Ga 40: -1.93 -2.77 -1.02; O 81: -2.35 -0.85 2.51; Ga 33: -0.11 -1.43 -3.25; O 106: -0.05 -1.14 3.40; O 93: 0.91 -3.37 1.00; Zn 67: -3.19 0.01 -1.78; O 78: 1.85 0.77 3.06; O 118: -1.20 1.92 3.01; O 99: -3.61 1.25 -0.34; O 133: 3.61 1.07 0.74", "nuclei": [{"nucleus": "²H of atom 174", "is": "a hydroxyl's H", "neighbours_(and_how_many_O_each_metal_has)": "nearest O at 0.968 and 2.68 Å; its O has Ga at 1.89 Å (4 O), Ga at 1.94 Å (4 O)", "C_Q_MHz": {"r²SCAN": 0.292, "LAK": 0.293, "HSE06": 0.293}, "η": {"r²SCAN": 0.09, "LAK": 0.09, "HSE06": 0.09}}, {"nucleus": "¹⁷O of atom 90", "is": "a hydroxyl's O", "neighbours_(and_how_many_O_each_metal_has)": "Ga at 1.89 Å (4 O), Ga at 1.94 Å (4 O); H at 0.968 Å", "from_the_defect_Å": 0.97, "in_the_perfect_film": "Ga at 1.79 Å (4 O), Ga at 1.81 Å (4 O)", "moved_from_there_Å": 0.22, "in_the_perfect_film_in_r²SCAN": {"C_Q_MHz": -5.54, "η": 0.71}, "C_Q_MHz": {"r²SCAN": 8.29, "LAK": 8.06, "HSE06": 8.41}, "η": {"r²SCAN": 0.62, "LAK": 0.68, "HSE06": 0.61}}, {"nucleus": "⁷¹Ga of atom 51", "is": "the most changed metal within 4 Å", "neighbours": "O at 1.81, 1.85, 1.85 and 1.94 Å; nearest metal Ga at 2.83 Å", "from_the_defect_Å": 2.6, "in_the_perfect_film": "O at 1.81, 1.86, 1.87 and 1.88 Å; nearest metal Ga at 2.88 Å", "moved_from_there_Å": 0.18, "in_the_perfect_film_in_r²SCAN": {"C_Q_MHz": 24.0, "η": 0.62}, "C_Q_MHz": {"r²SCAN": -24.1, "LAK": -24.2, "HSE06": -25.0}, "η": {"r²SCAN": 0.64, "LAK": 0.63, "HSE06": 0.65}}], "other_atoms_within_4_Å": {"columns": "the atom (and its neighbours), its distance from the defect in Å, C_Q in MHz in the perfect film in r²SCAN, the same here in r²SCAN, LAK and HSE06, and η here in r²SCAN", "rows": ["Ga 31 (4 O) 2.53 -25.4 -18.8 -18.8 -19.7 0.83", "O 160 (Ga2Zn) 2.68 5.62 4.63 4.30 4.76 0.78", "O 88 (Ga3) 2.87 5.94 5.45 5.12 5.62 0.17", "O 98 (Ga3) 3.06 5.42 4.89 4.56 5.05 0.49", "Ga 11 (4 O) 3.06 -23.6 20.2 20.1 20.8 0.93", "O 92 (Ga3) 3.10 6.83 6.51 6.06 6.72 0.38", "O 136 (Ga2Zn) 3.25 5.36 5.13 -4.68 5.37 0.95", "O 119 (Ga3) 3.30 6.00 5.60 5.19 5.81 0.15", "Ga 6 (5 O) 3.44 6.2 6.9 6.9 7.2 0.27", "O 130 (Ga2Zn) 3.45 6.12 6.04 5.67 6.24 0.66", "O 125 (Ga3) 3.50 4.99 4.96 4.67 5.13 0.25", "Ga 40 (4 O) 3.53 -20.5 -17.3 -17.3 -17.9 0.61", "O 81 (Ga3) 3.54 5.69 5.74 5.36 5.97 0.06", "Ga 33 (6 O) 3.55 -8.1 6.5 6.5 6.8 0.91", "O 106 (Ga3) 3.58 3.57 3.59 3.32 3.75 0.47", "O 93 (Ga3) 3.63 6.13 6.02 5.64 6.22 0.09", "Zn 67 (4 O) 3.65 31.8 30.9 31.4 31.1 0.24", "O 78 (Ga3) 3.66 4.89 4.77 4.54 4.90 0.77", "O 118 (Ga3) 3.76 5.26 5.61 5.28 5.78 0.83", "O 99 (Ga2Zn) 3.83 4.95 5.20 4.88 5.38 0.31", "O 133 (Ga3Zn) 3.83 3.42 3.79 3.57 3.92 0.56"]}, "run_times": ["r²SCAN ground state, with core levels and field gradients, in VASP, 2 runs (174 to 175 atoms): 544 to 633 s each on 16 vCPUs (AMD EPYC, Intel Xeon).", "LAK ground state, with core levels and field gradients, in VASP (175 atoms): 546 s on 16 vCPUs (AMD EPYC).", "HSE06 ground state, with core levels and field gradients, in VASP (175 atoms): 4,411 s on 16 vCPUs (AMD EPYC)."]}